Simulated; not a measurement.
{"what": "The least recoil energy that knocks Al off a surface, as in sputtering and in the ion step of plasma atomic layer etching", "surface": "bare Al(111)", "kick": "It's given to the Al atom, 50° from the outward normal, towards one azimuth that was drawn at random from those with no atom straight ahead.", "series": "Other records change the material, its ending, the modifier, its coverage, the kicked atoms or the angle.", "method": "Born–Oppenheimer molecular dynamics in plane-wave PAW DFT, with r²SCAN in VASP, a cutoff of 400 eV and no dipole correction. It has a shifted 2×2 mesh, Gaussian smearing of 0.2 eV, whose free energy it follows, and the PAW file Al.", "search": "The kicked atoms are given one common velocity, and the rest start still, at 0 K. Velocity Verlet moves them on VASP's forces, with no thermostat and a time step that keeps each move under about 0.1 Å. As bonds stretch, the electrons are solved again from spin-polarised starts, and a lower state is taken. A trial near the threshold then goes back to about where that state became the lower. The energy that it still gains is added to the outward motion of the kicked atoms and their ligands. A trial ends once the leading atom has turned back, or has come clear, with whatever it carries, by 2.5 Å more than the covalent radii's sum and at least 4 Å, or by 0.8 Å less once it's over the whole slab and pulled by under 0.2 eV/Å. One that does neither in 1.6 ps or 700 steps, or that nears the slab's next image, counts as not leaving. One that is clear counts as leaving if it has energy to spare. That is its kinetic energy along the normal, less the binding that remains and the numerical drift of the total energy, of which a hot molecule, or one with atoms that weren't kicked, is charged only its rise's share. The binding comes from the slab and the fragment calculated apart, each neutral and as it stands. Kicks are tried until one that takes it off and one that doesn't lie within 6%. That assumes that a stronger kick never does less, which can fail where the atom runs into others or can take them with it. Where that seemed likely, a weaker kick was tried too.", "limits": "This is one site and one direction, and counts only the first flight. What leaves is taken to be neutral, and the electrons stay in their lowest state that was found. Their total spin is free to change, which a real flight may be too quick for, and would then cost more. There are no vibrations, which would spread the threshold, and no spin–orbit coupling, which would lower it for a heavy open-shell atom. It isn't the ion energy at which sputtering begins, since an ion passes on only part of its energy, and that has to be turned outwards.", "check_against_measurements": "Three thresholds in r²SCAN were checked against electron-beam damage. A threshold's largest part is the energy to free an atom, which was checked by 24 elements' cohesive energies, without zero-point or spin–orbit terms. In r²SCAN those are a mean of 0.36 eV (6%) off, and the differences between elements 0.51 eV (25%), of which 94% have the right sign. The three thresholds meet the marks that were set beforehand, but those differences miss theirs, of 20%, so a comparison between elemental solids is rough. Al's own cohesive energy is 3.61 eV, 6.5% over the measured one (Kittel, 2005).", "slab": "Al₆₀, over 83 Å². The slab was cut from the bulk crystal, with 5 atomic layers. The lowest 2 are held at the bulk's places. Its lattice is r²SCAN+rVV10's, from our DFT code. Its free atoms were relaxed in r²SCAN in VASP, to a largest force of 0.03 eV/Å. The relaxation was local, and in this one cell, so it can miss a reconstruction of the real face.", "threshold_in_r²SCAN": {"eV": 6.39, "between_eV": [6.311, 6.658], "found": "where the spare energy vanishes, by interpolation", "the_Al_leaves_just_above_it_as": "Al", "ratio_to_the_frozen_removal_energy": 1.52, "note": "After a kick of 6.311 eV, Al comes clear, but too slowly along the normal to get away. It then still has 0.6 eV of sideways motion, and wasn't followed further, so it might bounce off, and a kick under this threshold remove it in the end."}, "the_kicked_atoms": {"about": "In r²SCAN, before the kick. Bonds are judged by distance, up to 1.25 times the covalent radii's sum, but none is counted between a compound's cations, and only one for an H on a non-metal. Bader's charges scatter by about 0.1 e between like atoms.", "kicked_mass_Da": 27.0, "depth_of_the_Al_under_the_highest_atom_Å": 0.0, "bonds_to_the_rest_Å": {"Al–Al": [2.82, 2.82, 2.82, 2.82, 2.82, 2.82, 2.86, 2.86, 2.86]}, "in_the_way": "Going straight, a kicked Al would pass 1.85 Å from Al 51. They're 2.82 Å apart at rest, and their covalent radii sum to 2.42. So it probably has to squeeze past, and the threshold may not be a measure of its bonds alone.", "Bader_charges_e": {"the_kicked_Al": 0.01, "mean_of_the_atoms_that_hold_it": {"Al": 0.0}}}, "frozen_removal_energy": {"about": "The energy to take the kicked atoms far away with every atom frozen, theirs and the slab's, as single points on the r²SCAN structure. The slab and the free atoms are each neutral, and each the lowest that a few starting spins led to. The other methods start from r²SCAN's electronic states, and only rVV10 has long-range dispersion. Nothing relaxes, so it's more than a desorption energy.", "eV": {"r²SCAN": 4.2, "r²SCAN+rVV10": 4.36, "PBEsol": 4.41, "RPBE": 3.64}, "the_methods": "agree that it costs energy", "spread_eV": 0.77, "spread_%_of_r²SCAN's": 18.3, "moments_in_r²SCAN_μB": {"free Al": 1, "the slab that is left": 0.0}}, "trials_in_r²SCAN": [{"kick_eV": 5.764, "outcome": "the Al turned back", "after_fs": 189, "steps_calculated": 74, "highest_rise_Å": 4.33, "drift_of_the_total_energy_%_of_the_kick": -0.2}, {"kick_eV": 6.311, "outcome": "Al comes clear, but would fall back", "after_fs": 186, "steps_calculated": 79, "highest_rise_Å": 5.2, "kinetic_energy_along_the_normal_eV": 0.13, "binding_that_remains_eV": 0.23, "spare_eV": -0.08, "gained_by_changes_of_spin_state_eV": 0.02, "drift_of_the_total_energy_%_of_the_kick": -0.4}, {"kick_eV": 6.658, "outcome": "Al leaves", "after_fs": 149, "steps_calculated": 75, "highest_rise_Å": 5.12, "kinetic_energy_along_the_normal_eV": 0.49, "binding_that_remains_eV": 0.23, "spare_eV": 0.28, "gained_by_changes_of_spin_state_eV": 0.03, "drift_of_the_total_energy_%_of_the_kick": -0.3}, {"kick_eV": 7.441, "outcome": "Al leaves", "after_fs": 120, "steps_calculated": 75, "highest_rise_Å": 4.97, "kinetic_energy_along_the_normal_eV": 1.16, "binding_that_remains_eV": 0.24, "spare_eV": 0.94, "gained_by_changes_of_spin_state_eV": 0.02, "drift_of_the_total_energy_%_of_the_kick": -0.3}, {"kick_eV": 9.606, "outcome": "Al leaves", "after_fs": 88, "steps_calculated": 65, "highest_rise_Å": 4.69, "kinetic_energy_along_the_normal_eV": 2.78, "binding_that_remains_eV": 0.27, "spare_eV": 2.52, "gained_by_changes_of_spin_state_eV": 0.08, "drift_of_the_total_energy_%_of_the_kick": -0.1}], "the_slowest_flight_that_left": {"about": "In r²SCAN, after the kick of 6.658 eV. The rise, the kinetic energy and the pull are along the normal, for the centre of mass of the kicked atoms with any ligands that hung on them, less any that have broken away. Their moment is that within the PAW spheres, which hold only part of it.", "columns": ["fs", "rise_Å", "kinetic_energy_eV", "the_cell's_potential_energy_eV", "pull_back_eV_per_Å", "moment_μB"], "rows": [[12.02, 0.53, 2.62, 1.01, -0.04, 0.0], [24.18, 1.07, 3.11, 1.8, -1.28, 0.0], [34.03, 1.55, 3.41, 1.74, 0.12, 0.0], [44.16, 2.04, 3.1, 2.4, 0.95, 0.0], [54.9, 2.53, 2.58, 2.97, 1.16, 0.0], [68.57, 3.07, 1.94, 3.47, 1.15, 0.0], [81.51, 3.52, 1.44, 3.9, 1.04, 0.0], [98.33, 4.01, 0.98, 4.18, 0.85, 0.0], [119.93, 4.53, 0.66, 4.43, 0.43, 0.1], [143.37, 5.0, 0.51, 4.64, 0.24, 0.11]], "hardest_pull_eV_per_Å": 1.18, "at_a_rise_of_Å": 2.76, "as_Al_comes_clear": {"angle_from_the_normal_deg": 51, "kinetic_energy_of_its_sideways_motion_eV": 0.73, "kinetic_energy_of_the_slab_eV": 0.73, "largest_move_of_an_atom_of_the_slab_Å": 0.46}}, "least_energy_of_a_particle_that_could_give_the_kick": {"about": "By the kinematics of one elastic head-on collision, from the r²SCAN threshold. They hold only for one direct hit from behind the atom, as by an electron that has crossed a thin foil, and aren't thresholds for a plasma's ions.", "an_ion_eV": {"He": 14.2, "Ne": 6.52, "Ar": 6.64, "Kr": 8.67, "Xe": 11.3}, "an_electron_keV": 73.3}, "tests_of_the_method": {"The frozen removal energy in r²SCAN on a shifted 4×4 mesh": {"eV": 4.29, "difference_eV": 0.1, "difference_%": 2.3}}, "structure": {"about": "In Å, with atoms counted from 0.", "cell": [[9.77, 0.0, 0.0], [-4.885, 8.461, 0.0], [0.0, 0.0, 23.3]], "symbols": ["Al", "Al", "Al", "Al", "Al", "Al", "Al", "Al", "Al", "Al", "Al", "Al", "Al", "Al", "Al", "Al", "Al", "Al", "Al", "Al", "Al", "Al", "Al", "Al", "Al", "Al", "Al", "Al", "Al", "Al", "Al", "Al", "Al", "Al", "Al", "Al", "Al", "Al", "Al", "Al", "Al", "Al", "Al", "Al", "Al", "Al", "Al", "Al", "Al", "Al", "Al", "Al", "Al", "Al", "Al", "Al", "Al", "Al", "Al", "Al"], "positions": [[-1.628, 2.82, 2.0], [-1.628, 5.64, 2.0], [-4.071, 7.051, 2.0], [0.814, 1.41, 2.0], [0.814, 4.23, 2.0], [3.256, 0.0, 2.0], [3.256, 2.82, 2.0], [3.256, 5.64, 2.0], [0.814, 7.051, 2.0], [5.699, 1.41, 2.0], [5.699, 4.23, 2.0], [8.141, 0.0, 2.0], [-0.814, 1.41, 4.303], [-0.814, 4.23, 4.303], [-3.256, 5.64, 4.303], [1.628, 0.0, 4.303], [1.628, 2.82, 4.303], [-0.814, 7.051, 4.303], [4.071, 1.41, 4.303], [4.071, 4.23, 4.303], [1.628, 5.64, 4.303], [6.513, 0.0, 4.303], [6.513, 2.82, 4.303], [4.071, 7.051, 4.303], [-0.003, -0.005, 6.67], [-0.003, 2.815, 6.67], [-2.446, 4.225, 6.67], [-2.445, 7.046, 6.67], [2.439, 1.405, 6.67], [-0.003, 5.635, 6.67], [4.882, -0.005, 6.67], [4.882, 2.815, 6.67], [2.439, 4.225, 6.67], [2.439, 7.046, 6.67], [7.324, 1.405, 6.67], [4.882, 5.635, 6.67], [-4.079, 7.037, 9.029], [0.806, 1.396, 9.029], [-1.636, 2.806, 9.028], [-1.636, 5.627, 9.028], [3.249, -0.014, 9.029], [0.805, 4.217, 9.029], [0.806, 7.037, 9.029], [5.691, 1.396, 9.029], [3.248, 2.807, 9.03], [3.248, 5.627, 9.029], [8.134, -0.014, 9.029], [5.691, 4.217, 9.029], [-3.26, 5.634, 11.379], [1.625, -0.007, 11.38], [-0.818, 1.403, 11.38], [-0.818, 4.224, 11.379], [-0.818, 7.044, 11.379], [1.624, 2.814, 11.38], [1.624, 5.634, 11.379], [6.51, -0.007, 11.38], [4.067, 1.404, 11.379], [4.067, 4.224, 11.379], [4.067, 7.044, 11.379], [6.51, 2.814, 11.378]], "held_atoms": [0, 1, 2, 3, 4, 5, 6, 7, 8, 9, 10, 11, 12, 13, 14, 15, 16, 17, 18, 19, 20, 21, 22, 23], "kicked_atoms": [59], "direction_of_the_kick": [0.72, 0.263, 0.643], "moves_of_over_0.2_Å_by_the_end_of_the_trial_at_6.658_eV": {"Al 38": [0.1, 0.07, 0.23], "Al 48": [0.26, 0.05, 0.03], "Al 49": [0.33, 0.24, 0.01], "Al 50": [0.16, 0.24, 0.34], "Al 51": [0.05, -0.04, 0.45], "Al 52": [0.25, 0.02, 0.0], "Al 53": [0.12, 0.21, -0.02], "Al 55": [0.23, 0.23, 0.05], "Al 56": [0.15, 0.15, 0.01], "Al 57": [0.21, 0.14, -0.02], "Al 58": [0.3, 0.19, 0.05], "Al 59": [3.82, 0.8, 5.12]}}, "run_times": ["r²SCAN relaxation in VASP (60 atoms): 299 s on 32 vCPUs (AMD EPYC).", "single point in VASP (r²SCAN), 8 runs (59 to 60 atoms): 80 to 643 s each on 32 vCPUs (AMD EPYC, Intel Xeon).", "single points of a free atom or molecule in VASP, in several spin states (r²SCAN) (1 atoms): 30 s on 16 vCPUs (AMD EPYC).", "a leg of a r²SCAN trajectory in VASP, 6 runs (60 atoms): 1,445 to 4,601 s each on 32 vCPUs (AMD EPYC, Intel Xeon).", "single points in VASP (r²SCAN, r²SCAN+rVV10, PBEsol, RPBE), 2 runs (59 to 60 atoms): 93 to 131 s each on 32 vCPUs (AMD EPYC).", "single points of a free atom or molecule in VASP, in several spin states (r²SCAN, r²SCAN+rVV10, PBEsol, RPBE) (1 atoms): 40 s on 16 vCPUs (AMD EPYC).", "r²SCAN single point in VASP, with Bader's charges by critic2 (60 atoms): 109 s on 32 vCPUs (AMD EPYC)."]}